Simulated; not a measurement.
{"formula": "C8H24Cl2N2O", "space_group": "C2/c", "property": "Bader charges", "method": {"name": "r²SCAN+rVV10, with Bader's analysis of the density", "program": "our DFT code", "known_error": "In our tests on over 100 crystals, our DFT code's and VASP's mean charges of an element differed by 0.01 e in the median, and by about 0.3 e at most, in perchlorates, where our DFT code's match a calculation with all the electrons."}, "notes": ["Sites are numbered by element in the order of the structure's list, and are given only where an element's atoms differ by 0.05 e or more.", "A Bader charge is not an oxidation state: in a salt it's usually smaller, and in an alloy it also counts how the atoms share the space.", "Our own script averages the atoms' charges, and gives any maximum of the density on a bond between two like atoms of a non-metal or metalloid to those atoms.", "The remaining notes are on the crystal's structure and ground state.", "In a crystal of molecules, the gap in r²SCAN+rVV10 was typically 35 to 45% narrower than by G₀W₀ in our tests."], "structure": {"cell": {"a": 23.575, "b": 4.94, "c": 10.844, "beta": 101.74}, "sites": [["C", "8f", 0.1297, 0.1746, 0.193], ["C", "8f", 0.1529, 0.0815, 0.7624], ["C", "8f", 0.2046, 0.0247, 0.8685], ["C", "8f", 0.2273, 0.2794, 0.941], ["H", "8f", 0.0218, 0.3252, 0.8131], ["H", "8f", 0.0425, 0.0723, 0.1785], ["H", "8f", 0.0544, 0.306, 0.0719], ["H", "8f", 0.0687, -0.0225, 0.055], ["H", "8f", 0.1186, 0.1726, 0.8035], ["H", "8f", 0.1277, 0.3374, 0.2596], ["H", "8f", 0.156, 0.2402, 0.1264], ["H", "8f", 0.1639, 0.2298, 0.6959], ["H", "8f", 0.1911, 0.1214, 0.4331], ["H", "8f", 0.1907, 0.3894, 0.966], ["H", "8f", 0.2396, 0.0727, 0.3318], ["H", "8f", 0.2455, 0.4171, 0.8797], ["O", "4e", 0, 0.7979, 0.25], ["N", "8f", 0.0697, 0.1326, 0.1204], ["Cl", "8f", 0.0673, 0.3637, 0.4381]], "relaxed_in": "r²SCAN+rVV10", "starting_structure": "a measured one from the Crystallography Open Database"}, "values": {"mean_charges_e": {"C": 0.09, "H": 0.18, "O": -1.25, "N": -1.15, "Cl": -0.77}, "charges_of_unlike_sites_e": {"C1": 0.3, "C2": 0.02, "C3": 0.03, "C4": 0.02, "H1": 0.6, "H2": 0.5, "H3": 0.48, "H4": 0.48, "H5": 0.02, "H6": 0.07, "H7": 0.04, "H8": 0.0, "H9": 0.01, "H10": 0.0, "H11": -0.02, "H12": -0.02}, "mean_basin_volumes_Å3": {"C": 8.1, "H": 5.4, "O": 19.6, "N": 13.2, "Cl": 34.5}}, "ground_state": {"method": "r²SCAN+rVV10", "program": "our DFT code", "energy_above_hull_meV_per_atom": 53, "magnetic_order": "none"}, "notes_on_the_results": {"notes": ["The remaining notes are on the crystal's structure and ground state.", "Its volume ends 7% smaller than in the measured structure from which it began. The calculation leaves out thermal and zero-point expansion."]}, "run_times": {"this_property": ["Our DFT code, r²SCAN+rVV10 single point with Bader charges (74 atoms, 80 k-points): 49 s on 16 vCPUs (Intel Xeon)."]}}